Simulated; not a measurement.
{"formula": "Ho6NpO12", "space_group": "R-3", "property": "relaxed structure and formation energy", "method": {"name": "r²SCAN", "program": "Our DFT code, and our DFT code for spin–orbit coupling", "known_error": "On compounds of Pa to Cm in our tests, with or without rVV10, it missed over 50 measured formation enthalpies by 0.07 to 0.08 eV per atom and 147 volumes by 2.2% on average."}, "notes": ["A learned potential took the relaxation's first steps, and DFT finished it. No distortion of lower symmetry was looked for, except any that an order of spins or orbitals brings, so the crystal may be unstable against one.", "The values with spin–orbit coupling rest on a further run, with no atom moved and the spins started along c. All the others leave it out. With Pa to Cm we haven't tested the coupling's effect on the formation energy against measurement, and it can differ much between functionals and between programs.", "The hull is built from a list of measured and predicted phases of these elements, in the same method. Most of those were relaxed by a learned potential and then loosely by DFT, which in a few left the potential's cell as it was.", "A label such as O1 counts that element's sites, in the structure's order.", "Our list of phases has no other structure of this formula, so none was compared.", "Ho is calculated as trivalent, with its 4f electrons held in the core, so their moment and levels are left out. Its PAW file is pslibrary's, regenerated with an added f projector that was set by agreement with VASP.", "A partly filled 5f shell has several states in r²SCAN, and a calculation can end in one that is up to 0.1 eV per atom above the lowest, with another gap and another ranking of the magnetic orders.", "The moments on neptunium are the spins alone, without the orbital moment, which opposes the spin and is usually as large or larger. The real moments on neptunium, and their order, may be quite different, or they may vanish.", "Neptunium has no stable isotope, so this crystal is radioactive.", "With spin–orbit coupling a gap in r²SCAN is usually too narrow, so it needn't be nearer the real one than the gap without.", "r²SCAN can choose the wrong magnetic order, or give one to a crystal that really has none."], "caution": "Some of these results are doubtful; see the notes after them.", "structure": {"cell": {"a": 9.849, "c": 9.303}, "sites": [["Ho", "18f", 0.0381, 0.2517, 0.6411], ["Np", "3a", 0, 0, 0], ["O", "18f", 0.0308, 0.2206, 0.3981], ["O", "18f", 0.0367, 0.1961, 0.8866]], "relaxed_in": "r²SCAN", "before_relaxation": {"source": "a calculated one from the Alexandria database", "space_group": "R-3", "cell": {"a": 9.931, "c": 9.394}, "sites": [["Ho", "18f", 0.0374, 0.2511, 0.6407], ["Np", "3a", 0, 0, 0], ["O", "18f", 0.0303, 0.2204, 0.3981], ["O", "18f", 0.0347, 0.1946, 0.886]]}}, "values": {"formation_energy_eV_per_atom": -3.833, "energy_above_hull_meV_per_atom": 0, "band_gap_eV": 2.23, "gap_is_direct": false, "least_direct_gap_eV": 2.24, "density_g_per_cm3": 9.04, "volume_Å3_per_atom": 13.71, "magnetic_order_without_4f_moments": "ferromagnetic", "kind_of_order_is_decided_in_this_method": false, "net_moment_without_4f_moments_μB_per_formula_unit": 1.0, "formation_energy_with_spin_orbit_eV_per_atom": -3.851, "band_gap_with_spin_orbit_eV": 1.89, "dimensions_of_bonding": 3, "is_polar": false, "nearest_neighbours_Å": {"Np–O": 2.07, "Ho–O": 2.2}, "neighbours": {"Ho": "7 O (6 at 2.20 to 2.35 and 1 at 2.70 Å)", "Np": "6 O at 2.07 Å [NpO₆ octahedron, angles 84 to 96°]", "O1": "4 Ho at 2.20 to 2.28 Å", "O2": "1 Np at 2.07 Å and 3 Ho (2 at 2.35 and 1 at 2.70 Å)"}, "shortest_distances_of_other_pairs_Å": {"Ho–Ho": 3.5, "Ho–Np": 3.65}, "lowest_mixture_of_other_formulas": [{"formula": "Ho2O3", "space_group": "Ia-3", "share_of_atoms": 0.526, "formation_energy_eV_per_atom": -3.938, "structure_is_from": "the Materials Project"}, {"formula": "Ho2NpO6", "space_group": "P4_2/mnm", "share_of_atoms": 0.474, "formation_energy_eV_per_atom": -3.582, "structure_is_from": "Alexandria"}], "energy_above_that_mixture_meV_per_atom": -64}, "notes_on_the_results": {"notes": ["Another state ties with parallel spins, which are shown by convention.", "Through its 7 O, Ho shares edges with 8 Ho and 1 Np, and corners with 2 Ho and 1 Np. Through its 6 O, Np shares edges with 6 Ho, and corners with 6 Ho.", "The formation energy is relative to hcp Ho (with weak ferromagnetic 5d moments in r²SCAN; another order or stacking of that metal may lie slightly lower), α-Np and O₂ molecules.", "The relaxed crystal is itself among the listed phases, one from Alexandria.", "Formation energies here have false steps from one lanthanide to the next. In our tests against measurement, and relative to La₂O₃, the sesquioxides in plain r²SCAN are bound too weakly by 0.4 eV for each Pr, 0.25 for Nd and 0.1 for Sm, and too strongly for Tb to Tm. The steps are smaller in alloys. The energy above the hull mostly cancels these steps. These calculations overstate the lanthanides' contraction. In our r²SCAN tests against measured cells, insulators' volumes were typically 2% too large with Pr or Nd and 1 to 2% too small with Dy to Tm, against 0.5% too large with Y, La or Lu.", "The magnetic order is undecided, since the lowest states are too close to rank with confidence.", "The band gap is indirect, from Γ to the zone-boundary point k = (0.5, 0, 0.5). Both edges of the gap belong to the majority spin. The least direct gap within one spin lies at a point near k = (0.39, −0.03, 0.14). r²SCAN puts the filled 5f levels of neptunium too high and the empty ones too low, so the real gap may be much wider than r²SCAN's, as it was by 1.5 to 2 eV in our tests of three dioxides. Here k is in the reciprocal axes of the conventional cell.", "The earlier builds can't add it with PAW files that hold 4f electrons in the core. The runs started from the ground state's moments, but not from its filling of the f orbitals, and may have ended in another. The two runs' gaps are 1.99 eV with the coupling and 2.34 eV without it, and the gap that is given adds that change to the ground state's own. The run with the coupling was started afresh, and also from the state without it. The starts ended within 0.1 meV per atom of each other, and the first is given."]}, "run_times": {"relaxation_and_ground_state": ["The learned potential PET-OMat, first guess at the structure, which DFT may not use (19 atoms): 8 s on 4 vCPUs (Intel Xeon).", "Our DFT code, r²SCAN single point, 6 runs: from 13 s (19 atoms, 54 k-points, light settings) to 3.6 min (38 atoms, 80 k-points, spin-polarised) on 4 vCPUs (Intel Xeon), summing to 6.6 min.", "Our DFT code, r²SCAN single point, 7 runs (spin-polarised): from 10 s (38 atoms, 3×3×3 k-mesh, light settings) to 60 s (38 atoms, 32 k-points, light settings) on 16 vCPUs, summing to 4.0 min.", "Our DFT code, r²SCAN relaxation (19 atoms, 54 k-points, spin-polarised, 7 steps): 2.7 min on 4 vCPUs (Intel Xeon 6975P-C).", "Our DFT code, r²SCAN single point with band energies, 2 runs (19 atoms, 160 k-points, spin-polarised): 73 s (bands at 48 k-points) and 2.0 min (bands at 63 k-points) on 4 vCPUs.", "Our DFT code, r²SCAN single point with band energies (19 atoms, 3×3×3 k-mesh, bands at 14 k-points, spin-polarised): 22 s on 16 vCPUs (Intel Xeon).", "Our DFT code, r²SCAN+SOC single point with band energies, 2 runs (19 atoms, 3×3×3 k-mesh, bands at 14 k-points, with a search for the band edges over many further k-points): 22 s and 28 s (after an SCF without the coupling) on 16 vCPUs (Intel Xeon).", "Together these used 2.2 vCPU-hours."]}}